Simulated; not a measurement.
{"formula": "BaSrPdIn", "space_group": "R3m", "property": "magnetic ground state among collinear orders", "method": {"name": "r²SCAN+rVV10", "program": "dft", "known_error": "On metals with no moment on V to Ni or in an f shell in our tests, it told rightly whether a magnet has a net moment or is an antiferromagnet in 4 of 7, gave moments to 7 of 18 that have no magnetic order, and made weak magnets' moments several times too large. Its competing phases and elements may have used any of our builds. Put on one zero, their energies agreed within 0.13 meV per atom in nine of ten, but about one magnetic run in fifty ended in another state."}, "notes": ["The moments are spins alone, and a site's is that within a sphere whose radius is about 0.4 of its atom's shortest bond.", "r²SCAN+rVV10 can give a metal moments that are too large, or that the real one lacks, and can choose the wrong order."], "caution": "Some of these results are doubtful; see the notes after them.", "structure": {"cell": {"a": 4.707, "c": 24.233}, "sites": [["Ba", "3a", 0, 0, 0], ["Sr", "3a", 0, 0, 0.1722], ["Pd", "3a", 0, 0, 0.4225], ["In", "3a", 0, 0, 0.758]], "relaxed_in": "r²SCAN+rVV10", "starting_structure": "a calculated one from the Alexandria database"}, "values": {"magnetic_order": "ferromagnetic", "kind_of_order_is_decided_in_this_method": false, "net_moment_μB_per_formula_unit": 0.1, "magnetisation_T": 0.007, "site_moments_μB": {"Pd": 0.06, "In": 0.05}, "spin_polarisation_at_fermi_level_percent": -30, "list_of_orders": [{"order": "parallel spins", "energy_meV_per_magnetic_atom": 0}, {"order": "no moments", "energy_meV_per_magnetic_atom": 29}]}, "ground_state": {"method": "r²SCAN+rVV10", "program": "dft", "energy_above_hull_meV_per_atom": 113}, "notes_on_the_results": {"notes": ["By their coarse meshes of k-points, the list's energies can be several meV off.", "The polarisation is averaged over about 0.1 eV, and is negative since it favours the minority spin.", "In a separate calculation of its elastic constants at 0 K, a strain lowered the structure's energy, so it came out mechanically unstable. These values are for it undistorted.", "The magnetic order is undecided, since no order with opposed spins was tried. The values are for parallel spins.", "This is the lowest state found from two collinear starts. The list's distances and energies, per Pd, are from rougher runs with fewer k-points, on the structure relaxed from parallel spins. With the two compared states relaxed and with the full k-points, the best other state lies 26 meV per Pd higher."]}}